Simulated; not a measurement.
{"formula": "LiAlO2", "space_group": "R-3m", "property": "Seebeck coefficient against doping and temperature", "of": {"carriers": "holes"}, "method": {"name": "Boltzmann equation at a constant relaxation time, on HSE06's bands with spin–orbit coupling, as our own script fitted them to its levels and r²SCAN's", "program": "The DFT code and BoltzTraP2 26.3.1", "known_error": "In our only tests with gaps over 1 eV in r²SCAN, on three oxides and TiCoSb, whose gaps reach 2.2 eV, it fell short of all 14 measured coefficients, typically by a third."}, "notes": ["BoltzTraP2 interpolated the bands from 319 k-points that symmetry leaves distinct, and misses further points near the edges by about 3 meV.", "Each mass is that of one parabolic band with as many holes and the same conductivity or Seebeck coefficient.", "The values without an axis are for grains of all orientations side by side.", "While one sign of carrier conducts, the coefficient depends on how the relaxation time changes with energy, and not on its length. The second set of values has scattering in proportion to the density of states, which in doped crystals missed measurements by more, nearly always falling short, and sometimes had the wrong sign.", "Doping only moves the Fermi level in the static crystal's bands, which is crude at 10²¹ per cm³. Phonon drag and polarons are left out, and whether the crystal can be so doped or so heated isn't calculated.", "The remaining notes are on the crystal's structure and ground state.", "The measured crystal that matches it was made under high pressure, and may be only metastable at normal pressure.", "The gap in r²SCAN is typically 20 to 30% too narrow, by our tests."], "caution": "Some of these results are doubtful; see the notes after them.", "values": {"net_doping_per_cm3": [1e+18, 1e+19, 1e+20, 1e+21], "seebeck_coefficient_microvolt_per_K": {"300 K": [722, 524, 326, 135], "600 K": [803, 605, 407, 216], "900 K": [858, 660, 462, 269]}, "seebeck_coefficient_with_scattering_by_density_of_states_microvolt_per_K": {"300 K": [700, 502, 304, 108], "600 K": [761, 563, 365, 169], "900 K": [810, 612, 414, 220]}, "seebeck_coefficient_by_axis_microvolt_per_K": {"a": {"300 K": [727, 529, 331, 145], "600 K": [832, 634, 436, 248], "900 K": [894, 696, 498, 304]}, "c": {"300 K": [720, 522, 324, 130], "600 K": [788, 590, 392, 197], "900 K": [834, 636, 438, 243]}}, "conductivity_over_relaxation_time_1e18_per_ohm_m_s": {"300 K": [0.016, 0.16, 1.6, 15], "600 K": [0.014, 0.14, 1.4, 13], "900 K": [0.013, 0.13, 1.3, 12]}, "conductivity_over_relaxation_time_by_axis_1e18_per_ohm_m_s": {"a": {"300 K": [0.0071, 0.071, 0.71, 6.9], "600 K": [0.0072, 0.072, 0.72, 7.3], "900 K": [0.0077, 0.077, 0.77, 7.8]}, "c": {"300 K": [0.032, 0.32, 3.2, 31], "600 K": [0.027, 0.27, 2.7, 26], "900 K": [0.023, 0.23, 2.3, 22]}}, "fermi_level_below_the_valence_band_top_eV": {"300 K": [-0.16, -0.1, -0.04, 0.04], "600 K": [-0.37, -0.25, -0.13, 0.0], "900 K": [-0.6, -0.42, -0.24, -0.05]}, "conductivity_mass_in_electron_masses": {"300 K": [1.8, 1.8, 1.8, 1.9], "600 K": [2.0, 2.0, 2.0, 2.1], "900 K": [2.2, 2.2, 2.2, 2.3]}, "seebeck_mass_in_electron_masses": {"300 K": [5.9, 5.9, 5.8, 5.3], "600 K": [5.5, 5.5, 5.5, 5.5], "900 K": [5.6, 5.6, 5.6, 5.7]}, "highest_power_factor_over_relaxation_time_1e10_W_per_m_K2_s": {"300 K": 28, "600 K": 62, "900 K": 90}, "doping_at_that_power_factor_per_cm3": {"300 K": 7e+20, "600 K": 1e+21, "900 K": 1e+21}, "seebeck_coefficient_at_that_power_factor_microvolt_per_K": {"300 K": 165, "600 K": 216, "900 K": 269}, "gap_of_these_bands_eV": 8.42}, "structure": {"cell": {"a": 2.797, "c": 14.162}, "sites": [["Li", "3a", 0, 0, 0], ["Al", "3b", 0, 0, 0.5], ["O", "6c", 0, 0, 0.2385]], "relaxed_in": "r²SCAN", "starting_structure": "a measured one from the Crystallography Open Database"}, "ground_state": {"method": "r²SCAN", "program": "dft", "energy_above_hull_meV_per_atom": 0, "magnetic_order": "none"}, "notes_on_the_results": {"notes": ["The bands are r²SCAN's, corrected by a fit to HSE06's own levels at 76 k-points. Near the edges the fit misses a point that is left out of it by about 1 meV, on average.", "The bands have a gap of 8.42 eV, against a gap of 7.47 eV in r²SCAN with spin–orbit coupling.", "Within 0.3 eV of their top, the valence bands have maxima at a point near k = (0.09, 0.09, 0) (one valley), at Γ (one valley, 0.10 eV lower) and at Γ (one valley, 0.12 eV lower). Here k is in the reciprocal axes of the conventional cell. Valleys with a barrier of under 15 meV between them count as one.", "The highest power factor is sought among the dopings of 10¹⁷ to 10²¹ per cm³ that give the coefficient the carriers' own sign, and leave the Fermi level within 0.5 eV of the gap. At 600 and 900 K it is still rising at one of those limits."]}, "run_times": {"this_property": ["r²SCAN+SOC single point with band energies, 5 runs (4 atoms, 256 k-points): from 3 s (bands at 8 k-points) to 8 s (bands at 197 k-points) on 4 vCPUs (AMD EPYC), summing to 28 s.", "Gaussian-process model of a hybrid's correction to the bands, 3 runs: 1 s each on 4 vCPUs (AMD EPYC), summing to 3 s.", "HSE06+SOC single point with band energies, 2 runs (4 atoms, 196 k-points, light settings): 13 s (bands at 20 k-points) and 15 s (bands at 28 k-points) on 16 vCPUs (AMD EPYC).", "BoltzTraP2, band interpolation and Boltzmann transport (4 atoms, 6 bands, 319 irreducible k-points): 15 s on 4 vCPUs (AMD EPYC).", "BoltzTraP2, band interpolation and search for valleys (4 atoms, 6 bands, 319 irreducible k-points): 9 s on 4 vCPUs (AMD EPYC).", "Together these used 11 vCPU-minutes."]}}